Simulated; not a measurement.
{"material": "amorphous Zr₇₆Cu₂₄", "nominal_atomic_percent": {"Cu": 24.0, "Zr": 76.0}, "how_its_cells_were_made": "The learned potential PET-MAD-S 1.6 cooled 6 melts of about 100 atoms (starting temperature 1800 to 2100 K) at 14 to 42 K/ps, with its pressure corrected to DFT's, to 45% of their starting temperature, and then to 300 K in a few ps. VASP, in r²SCAN at one k-point, without spin, then relaxed each glass's atoms and volume at 0 K. So fast a quench leaves more disorder than a real glass has, and the composition may really crystallise or unmix.", "cell": "Number 4 of 6. One cell's values scatter about the glass's.", "atoms_in_the_cell": {"Cu": 24, "Zr": 76}, "structure": {"method": "A learned potential's quench, relaxed in r²SCAN by VASP.", "cubic_cell_side_angstrom": 12.683, "positions_angstrom": {"Cu": [[0.45, 4.2, 8.67], [11.58, 7.11, 1.73], [6.33, 8.54, 10.06], [8.35, 5.05, 3.48], [3.54, 0.93, 7.97], [2.03, 3.75, 4.02], [3.9, 5.35, 11.86], [12.14, 8.4, 3.92], [3.21, 11.12, 11.63], [9.02, 1.04, 4.23], [5.59, 7.72, 5.65], [11.62, 6.27, 5.2], [0.2, 1.75, 0.89], [12.19, 12.18, 12.59], [10.9, 5.03, 3.15], [1.05, 8.65, 2.04], [1.7, 9.53, 8.81], [7.65, 8.98, 4.67], [5.15, 10.09, 5.54], [1.08, 5.86, 6.85], [5.6, 5.15, 6.17], [8.31, 8.8, 11.47], [1.03, 5.04, 10.95], [2.08, 11.9, 9.47]], "Zr": [[10.31, 1.29, 12.59], [8.43, 9.06, 1.58], [0.03, 3.61, 5.96], [7.15, 11.98, 4.79], [9.41, 11.57, 7.46], [9.2, 2.77, 2.26], [1.48, 11.57, 1.6], [12.36, 2.68, 10.79], [5.54, 3.02, 7.92], [2.94, 3.45, 6.65], [0.87, 6.03, 3.29], [10.72, 5.21, 10.5], [5.84, 3.8, 10.69], [7.55, 11.06, 9.8], [1.49, 0.9, 5.27], [9.64, 11.14, 12.02], [10.98, 5.74, 7.61], [5.82, 11.97, 7.48], [4.36, 2.4, 0.16], [8.04, 6.39, 6.2], [10.34, 8.65, 6.49], [8.19, 4.37, 8.51], [10.88, 7.97, 11.82], [3.67, 6.38, 1.88], [3.62, 8.32, 7.43], [1.99, 3.98, 0.81], [9.89, 3.8, 5.43], [9.16, 6.12, 1.03], [8.22, 12.07, 1.91], [11.41, 9.86, 1.6], [3.38, 9.37, 0.9], [4.59, 3.97, 3.63], [1.12, 6.97, 12.67], [8.87, 7.43, 9.01], [0.75, 8.33, 6.28], [5.78, 9.7, 2.76], [11.39, 12.55, 9.85], [8.3, 1.51, 9.91], [4.63, 12.34, 0.91], [8.03, 1.38, 7.01], [11.7, 4.39, 0.66], [1.84, 0.72, 11.76], [5.67, 6.39, 8.62], [3.47, 7.86, 10.81], [6.35, 6.69, 3.35], [0.97, 1.41, 8.26], [2.86, 8.79, 4.09], [11.28, 0.05, 2.61], [7.58, 6.17, 11.13], [6.18, 10.46, 12.3], [2.74, 11.19, 6.71], [8.72, 3.7, 12.13], [11.21, 0.7, 5.7], [10.75, 9.61, 9.33], [6.12, 1.47, 2.75], [6.36, 4.57, 1.17], [10.72, 2.43, 8.21], [0.7, 10.04, 11.32], [4.88, 0.58, 10.29], [2.8, 1.55, 2.58], [3.78, 11.7, 3.78], [3.34, 6.17, 5.32], [9.91, 10.57, 4.3], [12.32, 2.71, 3.27], [12.54, 11.11, 7.51], [0.24, 7.38, 9.43], [7.17, 9.3, 7.3], [2.72, 5.62, 8.85], [7.16, 3.22, 5.0], [4.45, 10.38, 9.52], [2.93, 3.05, 10.16], [9.68, 7.43, 3.75], [5.88, 7.6, 0.28], [0.37, 10.89, 4.37], [4.68, 1.29, 5.47], [7.17, 1.02, 12.44]]}}, "density": {"method": "The volume that VASP's r²SCAN gave after the learned potential's quench.", "known_error": "Against 31 measured amorphous metals it was 3% high on average, and its root-mean-square error in a change was 9%.", "g_per_cm3": 6.88}, "resistivity": {"method": "Calculated by the Kubo–Greenwood formula, in r²SCAN without spin, by our plane-wave PAW DFT code, at 500 eV on a shifted 3×3×3 mesh. The formula's delta function is broadened to a half-width of 0.1 eV at 1/e of its height. The conductivity is averaged over the axes. The structure is VASP's relaxed one, with no thermal motion, so the temperature enters only by the Fermi function. Spin–orbit coupling, localisation beyond the cell, and a real sample's impurities, voids and surfaces are left out.", "known_error": "It narrowly missed our bar on 93 measured amorphous metals with under 40% of Mn, Fe and Co. It was about 10% low on average, and the root-mean-square error of the logarithm was 26% (32% among films), against 53% for one constant. By a split made afterwards, the 71 that are based on transition metals give 21% against 28%, with 83% of clearly different pairs in the right order, where our bar is 85%. All ten that measure over 300 µΩ cm came out at 0.4 to 0.7 of that. Only one of the 93 held nitrogen, and none was a boride or phosphide of an early transition metal.", "at_300_k_microohm_cm": 155.0, "at_other_broadenings_microohm_cm": {"0.05 eV": 161.0, "0.2 eV": 149.0, "0.4 eV": 142.0}, "notes_on_the_results": {"cautions": ["Among the checked alloys that were calculated at 100 to 200 µΩ cm, one constant did as well as this method (22%), so a small difference from another such alloy may not be real."]}}, "density_of_states": {"method": "Our sums over the same levels, in r²SCAN without spin, by our plane-wave PAW DFT code, each broadened by exp(−x²/s²) with s = 0.15 eV, and counting both spins.", "known_error": "It wasn't checked against measurements. A measured Sommerfeld coefficient is larger than the bare one, by the electrons' coupling to vibrations and spins.", "at_the_fermi_level_per_ev_and_atom": 1.0}, "run_times": ["r²SCAN ground state and Kubo–Greenwood sums in our DFT code (100 atoms): 371 s on 16 vCPUs (AMD EPYC)."]}